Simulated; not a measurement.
{"formula": "In8As7P", "space_group": "F-43m", "property": "second-order optical susceptibility", "method": {"name": "r²SCAN perturbation theory to third order, for the electrons at low frequency with the ions held, on the structure from r²SCAN+rVV10", "program": "The DFT code, with our own scripts for the figures over directions", "known_error": "The error of these figures isn't known, since our tests against measurement counted no such run."}, "notes": ["The response has local fields but no excitons, and keeps r²SCAN's own gap, which is about 0.3 eV on its k-mesh, though a mesh can miss the band edges.", "A direction in square brackets is a lattice vector's."], "caution": "Some of these results are doubtful; see the notes after them.", "structure": {"cell": {"a": 12.114}, "sites": [["In", "16e", 0.1251, 0.1251, 0.1251], ["In", "16e", 0.6228, 0.6228, 0.6228], ["As", "4a", 0, 0, 0], ["As", "24g", 0.5004, 0.25, 0.25], ["P", "4b", 0.5, 0.5, 0.5]], "relaxed_in": "r²SCAN+rVV10", "starting_structure": "an ordered model of a disordered alloy, made by putting other elements into a structure from the Materials Project or the Crystallography Open Database and relaxing it with the learned potential PET-OMat"}, "values": {"powder_d_pm_per_V": null, "largest_d_with_pump_and_harmonic_polarised_alike_pm_per_V": null}, "ground_state": {"method": "r²SCAN+rVV10", "program": "dft", "energy_above_hull_meV_per_atom": 2, "magnetic_order": "none"}, "notes_on_the_results": {"notes": ["This run failed a check, so its figures are only in these notes, as calculated, and aren't given as values. In r²SCAN+rVV10 the gap is only 0.23 eV, under our limit of 0.3 eV, below which a response of third order may be far off. In r²SCAN+rVV10 the least direct gap is only 0.23 eV, under our limit of 0.7 eV, below which a response of third order depends strongly on the gap, and may not be converged.", "d = χ⁽²⁾/2 in pm/V, with x, y and z along a, b and c: d₁₄ = −295, and symmetry gives the rest.", "Kurtz and Perry's root mean square over orientations, as for a powder, is 249 pm/V. With the pump and its harmonic polarised alike, d reaches 340 pm/V, along [111].", "The electrons' refractive index at low frequency is 3.579. Miller's ratio, the powder's d over the cube of the mean susceptibility of 11.8, is 0.151 pm/V. The run bounds its own numerical error at 1.31 pm/V in an entry of d.", "The remaining notes are on the crystal's structure and ground state.", "In r²SCAN+rVV10, a gap as narrow as this crystal's is often half the real one, or less."]}, "run_times": {"this_property": ["r²SCAN DFPT Raman tensors and χ⁽²⁾ with their ground state (16 atoms, 3×3×3 k-mesh, 5×5×5 k-mesh for the density and further k-points of its own for the field's response): 15 min on 16 vCPUs (AMD EPYC)."]}}